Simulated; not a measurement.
{"formula": "Pd14AuGe", "space_group": "Amm2", "property": "Mössbauer parameters", "of": {"nucleus": "197Au"}, "method": {"name": "r²SCAN", "program": "dft", "known_error": "Those of linear gold(I) were 11 to 38% too small, and those of square-planar gold(III) up to 1.9 mm/s off, most of all where the measured one is near zero. These runs use the DFT code's usual PAW data, as the ground state did."}, "notes": ["The hyperfine field rests on the calculated magnetic order, leaves out its orbital and dipolar parts, which can be as large, and isn't given as a value. It has hardly been tested at this nucleus, and may be several times off.", "Spin–orbit coupling is left out, which can move the gradients at and beside Au. In our tests it moved some heavy elements' by next to nothing, and Bi's in Bi₂Se₃ by over half.", "The gradients are those of the magnetic state, whose order, uneven filling of the orbitals or slight distortion can give a site a gradient or an asymmetry that the structure's symmetry forbids."], "caution": "The crystal's structure or ground state is in some doubt; see the notes after the results.", "values": {"sites": {"Au": {"isomer_shift_mm_per_s": null, "quadrupole_splitting_mm_per_s": 1.48, "Vzz_1e21_V_per_m2": 13.9, "asymmetry": 0.17, "Vzz_axis": "along b (towards a neighbouring Ge)", "contact_hyperfine_field_T": null}}}, "structure": {"cell": {"a": 9.067, "b": 5.578, "c": 9.546}, "sites": [["Pd", "2a", 0, 0, 0], ["Pd", "2a", 0, 0, 0.5006], ["Pd", "4c", 0.2459, 0, 0.1677], ["Pd", "4c", 0.2543, 0, 0.67], ["Pd", "4d", 0, 0.2488, 0.7507], ["Pd", "4e", 0.5, 0.248, 0.0841], ["Pd", "8f", 0.252, 0.2469, 0.9178], ["Au", "2b", 0.5, 0, 0.3331], ["Ge", "2b", 0.5, 0, 0.836]], "relaxed_in": "r²SCAN", "starting_structure": "a calculated one from the Alexandria database"}, "ground_state": {"method": "r²SCAN", "program": "dft", "energy_above_hull_meV_per_atom": 60, "magnetic_order": "ferromagnetic", "kind_of_order_is_decided_in_this_method": false}, "notes_on_the_results": {"notes": ["The parameters are for atoms at rest. Velocities are for the γ ray of 77.3 keV. The splitting has the sign of eQVzz, for the ground level's tabulated quadrupole moment Q of +547 mb (Stone, IAEA, INDC(NDS)-0833, 2021).", "At Au the isomer shift comes out as +1.08 mm/s.", "At Au the calculation gives a contact hyperfine field of −6.6 T, counted as positive along the crystal's net spin moment.", "By Löwdin's projections in the DFT code, Au's d orbitals hold 9.68 electrons, and dxy + dx²−y² − (dxz + dyz)/2 − dz² is +0.05, with z along the axis of Vzz. These counts move charge from anions to cations, so they compare only between sites with like neighbours, and to about 0.03 electron. A positive imbalance makes Vzz more positive, but uneven p orbitals, which aren't counted, often outweigh it.", "The isomer shift is against a source in Pt, from the density at the nucleus by a straight line that is fitted to the measured shifts of 12 sites. It misses those by nearly a fifth of their range, so the shift isn't given as a value.", "The remaining notes are on the crystal's structure and ground state.", "The magnetic order is undecided, since the lowest states are too close to rank with confidence. DFT often gives a metal weak moments that the real one lacks, so this one's may not be real."]}, "run_times": {"this_property": ["r²SCAN single point with electric field gradients (16 atoms, 864 k-points, spin-polarised): 5.2 min on 16 vCPUs (Intel Xeon).", "r²SCAN single point with electric field gradients on a coarser k-mesh as a check (16 atoms, 360 k-points, spin-polarised): 64 s on 16 vCPUs (Intel Xeon).", "r²SCAN single point (16 atoms, 960 k-points, spin-polarised): 7.3 min on 16 vCPUs (Intel Xeon).", "Together these used 3.6 vCPU-hours."]}}